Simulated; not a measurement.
{"formula": "Cs3Rb2AgCl6", "space_group": "C2/m", "property": "Bader charges", "method": {"name": "r²SCAN+rVV10, with Bader's analysis of the density", "program": "our DFT code", "known_error": "In our tests on over 100 crystals, our DFT code's and VASP's mean charges of an element differed by 0.01 e in the median, and by about 0.3 e at most, in perchlorates, where our DFT code's match a calculation with all the electrons."}, "notes": ["A Bader charge is not an oxidation state: in a salt it's usually smaller, and in an alloy it also counts how the atoms share the space.", "Our own script averages the atoms' charges, and gives any maximum of the density on a bond between two like atoms of a non-metal or metalloid to those atoms.", "The remaining notes are on the crystal's structure and ground state.", "r²SCAN+rVV10 puts Cu's and Ag's filled d levels too high, so such a compound's gap is typically 1 to 2 eV too narrow, and can close."], "caution": "The crystal's structure or ground state is in some doubt; see the notes after the results.", "structure": {"cell": {"a": 7.991, "b": 13.648, "c": 8.069, "beta": 109.34}, "sites": [["Cs", "2a", 0, 0, 0], ["Cs", "4g", 0, 0.3234, 0], ["Rb", "4h", 0, 0.1636, 0.5], ["Ag", "2d", 0, 0.5, 0.5], ["Cl", "4i", 0.2678, 0, 0.7314], ["Cl", "8j", 0.2828, 0.1492, 0.291]], "relaxed_in": "r²SCAN+rVV10", "starting_structure": "a calculated one from the Alexandria database"}, "values": {"mean_charges_e": {"Cs": 0.84, "Rb": 0.85, "Ag": 0.63, "Cl": -0.81}, "mean_basin_volumes_Å3": {"Cs": 38.8, "Rb": 28.1, "Ag": 22.4, "Cl": 35.9}}, "ground_state": {"method": "r²SCAN+rVV10", "program": "our DFT code", "energy_above_hull_meV_per_atom": 73, "magnetic_order": "none"}, "notes_on_the_results": {"notes": ["The remaining notes are on the crystal's structure and ground state.", "The crystal's relaxation moved far from the starting structure."]}, "run_times": {"this_property": ["Our DFT code, r²SCAN+rVV10 single point with Bader charges (12 atoms, 96 k-points): 19 s on 16 vCPUs (Intel Xeon)."]}}